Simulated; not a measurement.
{"formula": "Fe2MnAl", "space_group": "I4mm", "property": "shifts of the vibrations at Γ with pressure", "method": {"name": "harmonic modes at Γ, from force constants by displacements in r²SCAN, in cells with 2% less and more volume, with the shape and atoms relaxed, in the same magnetic order", "program": "The DFT code, with our own scripts for the modes and their slopes", "known_error": "In our only test on a metal, Sb, the slope was nearly twice the measured one, while in 14 insulators without moments, half of 62 measured slopes, all under 10 cm⁻¹ per GPa, were met within 0.4."}, "notes": ["A Grüneisen parameter is −d ln ν/d ln V, and a slope is that times the frequency over the bulk modulus, both at zero pressure and 0 K.", "In our tests, two codes' Grüneisen parameters differed by up to 0.15 for lines above 170 cm⁻¹, and mostly by up to 0.4 for those from 90 to 150, and none under 90 was compared.", "The k-points can move a metal's low modes far: in our tests a denser mesh raised one by half in one metal, and made a large imaginary one real in another.", "The remaining notes are on the crystal's structure and ground state.", "r²SCAN puts the magnetic metals Cr, Fe and Co too low in energy beside many of their compounds, so one that has been made can seem unstable, most of all where that element is among its competing phases.", "A non-collinear magnetic order, of which none was calculated, may be lower.", "r²SCAN can give a metal moments that are too large, or that the real one lacks, and can choose the wrong order."], "caution": "Some of these results are doubtful; see the notes after them.", "structure": {"cell": {"a": 3.622, "c": 7.716}, "sites": [["Fe", "4b", 0, 0.5, 0], ["Mn", "2a", 0, 0, 0.2472], ["Al", "2a", 0, 0, 0.7484]], "relaxed_in": "r²SCAN", "starting_structure": "a calculated one from the Materials Project"}, "values": {"highest_mode_slope_cm-1_per_GPa": 4.5, "highest_mode_gruneisen_parameter": 1.43, "least_gruneisen_parameter_of_modes_from_50_cm-1": 1.43, "modes": [{"frequency_cm-1": 198, "symmetry": "B1", "allowed_in": "Raman", "gruneisen_parameter": 3.23, "slope_cm-1_per_GPa": 5.6, "kinetic_energy_and_motion": "Fe 100%"}, {"frequency_cm-1": 201, "symmetry": "E", "allowed_in": "Raman and infrared", "gruneisen_parameter": 1.96, "slope_cm-1_per_GPa": 3.5, "kinetic_energy_and_motion": "Fe 64%, Mn 30%"}, {"frequency_cm-1": 208, "symmetry": "E", "allowed_in": "Raman and infrared", "gruneisen_parameter": 1.98, "slope_cm-1_per_GPa": 3.6, "kinetic_energy_and_motion": "Fe 77%, Mn 18%"}, {"frequency_cm-1": 216, "symmetry": "A1", "allowed_in": "Raman and infrared", "gruneisen_parameter": 1.53, "slope_cm-1_per_GPa": 2.9, "kinetic_energy_and_motion": "Mn 61%, Al 32%"}, {"frequency_cm-1": 323, "symmetry": "A1", "allowed_in": "Raman and infrared", "gruneisen_parameter": 1.85, "slope_cm-1_per_GPa": 5.2, "kinetic_energy_and_motion": "Al 54%, Fe 35%"}, {"frequency_cm-1": 360, "symmetry": "E", "allowed_in": "Raman and infrared", "gruneisen_parameter": 1.43, "slope_cm-1_per_GPa": 4.5, "kinetic_energy_and_motion": "Al 76%, Mn 24%"}], "bulk_modulus_GPa": 114, "percent_change_of_axes_for_1_percent_of_volume": {"a": 0.33, "c": 0.34}}, "ground_state": {"method": "r²SCAN", "program": "dft", "energy_above_hull_meV_per_atom": 80, "magnetic_order": "antiferromagnetic"}, "notes_on_the_results": {"notes": ["If it's really a metal, free electrons largely hide the infrared lines.", "A separate calculation of its harmonic spectrum, by frozen waves, found no imaginary mode at its own wavevectors.", "The remaining notes are on the crystal's structure and ground state.", "The crystal's structure is within 0.1 Å of space group I4/mmm.", "The crystal's relaxation began in space group Fm-3m with 4 atoms in the primitive cell, and didn't keep that symmetry.", "Another structure of this formula, one from the Materials Project in space group F-43m, lies 71 meV per atom below the crystal."]}, "run_times": {"this_property": ["r²SCAN relaxation in a fixed cell, 7 runs (8 atoms, 968 k-points, spin-polarised): from 29 s (1 step) to 76 s (3 steps) on 16 vCPUs (AMD EPYC), summing to 5.3 min.", "r²SCAN finite-difference Γ-point phonons with their ground state, 3 runs (8 atoms, 968 k-points, spin-polarised): 6.4 to 17 min each on 16 vCPUs, summing to 33 min.", "Together these used 10 vCPU-hours."]}}